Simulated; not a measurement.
{"material": "amorphous SiO₂/largely crystalline HfO₂ with an oxide layer of 75% Zr and 25% Mg", "family": "dipole layers between amorphous silica and largely crystalline hafnia", "design": {"dopant": "Mg", "codopant": "Zr", "share": 75}, "added_cations_1e14_per_cm2": {"Mg": 1.81, "Zr": 5.44}, "method": "Learned potentials made this structure. NEP89 quenched the two films, and PET-MAD relaxed them, and then, with every mass set to 25 u, melted the middle of the stack at 5000 K, held it at 3200 K for 4.5 ps, cooled it to 1400 K in 9 ps and then to 100 K, and relaxed it. r²SCAN at 500 eV (PAW, Γ point, dipole correction) then relaxed it for up to 12 steps, towards 0.12 eV/Å. Atoms tagged 0 stayed where the potentials put them, and those tagged 2 moved as one body. The undoped stacks' and crystalline oxides' values were calculated beforehand in the DFT code, with the same PAW files. A threshold shift is the vacuum step of a blank, which is the same stack with a layer of HfO₂, less this stack's.", "check_against_measurements": "This method missed its check: for six elements, differences between mean shifts were 0.32 V off, where 0.25 was allowed and predicting no change gives 0.44. That supports a large change's direction, and not its size. The other quantities are unchecked. No measured shift was compared for Zr.", "limits": "There is no silicon channel, gate metal or fixed charge, and the layer was put at the interface by hand. The potentials have no explicit long-range electrostatics. PET-MAD's energies favour large dipoles more than r²SCAN's do, so it probably exaggerates differences between layers. The slab's free faces can set its gap. The melt's height is fixed by an assumed volume for each oxide, which the added thickness mostly repeats.", "note": "This is one small glass. Its step scatters from glass to glass by 0.6 to 1.2 V, depending on the layer, so only the mean of many is a prediction. A state's shares are as the DFT code divides it among the atoms, and another division would give other shares.", "zero_of_the_shifts": "The blank only adds HfO₂ to HfO₂, which should shift nothing, yet its vacuum step lies 0.26 ± 0.05 V from that of the stack with no layer, for an unknown cause. So the zero of these shifts is unsure by about that much, and those from the blank were mostly more negative than the measured ones. This layer's mean shift is negative from the blank and positive from the stack with no layer, so the calculation doesn't show which way it moves a threshold.", "threshold_shift_of_all_cells_V": {"mean": -0.092, "standard_error": 0.061, "cells": 128, "mean_from_the_stack_with_no_layer": 0.173}, "r2SCAN": {"vacuum_step_hafnia_less_silica_eV": -0.535, "slab_gap_eV": 3.68, "highest_filled_state_shares": {"Si": 0.0, "O": 0.96, "Hf": 0.04, "Zr": 0.0, "Mg": 0.0}, "lowest_empty_state_shares": {"Si": 0.01, "O": 0.34, "Hf": 0.17, "Zr": 0.49, "Mg": 0.0}, "threshold_shift_V": -0.838, "largest_force_left_eV_per_angstrom": 0.31, "dopants": {"Mg": {"effective_coordination_number": 4.36, "oxygen_bond_angstrom": 2.033, "share_of_its_oxygens_on_Si": 0.5, "share_of_its_oxygens_on_Hf": 0.5}, "Zr": {"effective_coordination_number": 4.96, "oxygen_bond_angstrom": 2.058, "share_of_its_oxygens_on_Si": 0.32, "share_of_its_oxygens_on_Hf": 0.64}}, "Si_O_Si_bridges": 42, "oxygens_on_one_Si": 12, "O_O_bonds": 0}, "structure_from_the_learned_potentials": {"cell_angstrom": [10.5, 10.5, 29.0], "elements": "Si Si Si O Si O Si O O O O Si Si Si Si O O Si O Si Si O O Si O Si O O Si O O Si O Si O Si Si O Si Si Si O O O O O O O O Si O O O O Si O O O O O O O O O O O O O O O O O O Hf Hf O O O O O O O O O Hf O O O O O O O O Hf O O O Hf O Hf O O Hf O Hf Hf Hf O O O Hf O O Hf Hf O O Hf O O Hf Hf O O O Hf Hf O O Hf Hf O Hf O O O O Hf Hf O O Hf O O O O Zr Zr O O O O O O Mg O Zr O O Zr Zr Zr O O O Mg", "tags": "1011110001110111010111011010011010000100011100000101010010010000010101112111121121112221222121112212112211222222221122221121211112112121121212211111111111111111111111", "positions_angstrom": [[2.905, 6.119, 11.572], [4.583, 10.281, 6.357], [5.705, 5.453, 11.236], [6.081, 3.785, 13.865], [10.114, 8.784, 12.342], [8.466, 3.847, 10.281], [7.96, 3.932, 8.743], [3.571, 0.845, 5.599], [2.392, 4.998, 7.861], [2.164, 0.479, 12.613], [5.722, 6.501, 9.981], [7.631, 7.51, 11.574], [2.43, 1.911, 6.116], [3.393, 0.704, 11.69], [5.338, 2.438, 10.69], [3.031, 0.662, 10.082], [4.439, 0.126, 7.96], [0.572, 4.175, 12.658], [9.932, 1.533, 7.615], [9.137, 2.587, 11.068], [6.18, 10.292, 11.846], [4.316, 5.413, 12.078], [4.771, 2.489, 9.138], [5.892, 0.051, 16.297], [6.004, 3.9, 10.923], [3.667, 1.329, 8.761], [3.071, 6.288, 9.985], [2.744, 3.464, 5.688], [8.448, 7.494, 6.914], [10.453, 8.513, 10.769], [0.505, 8.135, 13.537], [3.612, 7.319, 6.644], [0.958, 3.202, 13.875], [7.721, 10.218, 6.175], [0.664, 5.128, 5.995], [2.115, 6.365, 8.692], [6.062, 6.389, 8.382], [0.171, 3.063, 11.462], [2.249, 4.91, 6.236], [8.604, 1.15, 8.469], [9.87, 1.815, 6.011], [4.144, 2.202, 11.779], [2.807, 7.527, 12.293], [8.513, 6.896, 10.35], [9.361, 3.34, 5.674], [0.924, 1.578, 5.547], [7.606, 2.42, 8.284], [9.434, 7.773, 8.192], [8.337, 8.736, 5.873], [9.912, 7.402, 9.673], [4.711, 6.505, 7.522], [4.582, 10.106, 12.006], [7.852, 10.403, 7.788], [6.339, 1.135, 10.868], [9.651, 4.77, 6.418], [9.295, 4.494, 7.99], [0.638, 6.396, 9.391], [6.132, 10.405, 5.83], [3.072, 6.178, 5.588], [8.485, 2.522, 12.561], [4.128, 8.732, 6.058], [7.008, 7.414, 7.608], [8.808, 6.131, 6.083], [6.715, 4.896, 8.372], [2.352, 7.602, 7.654], [8.707, 7.96, 12.709], [8.712, 0.802, 5.432], [1.771, 5.078, 12.061], [2.51, 1.845, 7.743], [9.08, 1.268, 10.061], [6.855, 6.169, 12.182], [9.853, 5.184, 13.166], [8.65, 1.72, 23.495], [0.598, 6.638, 18.354], [6.214, 0.048, 19.659], [4.978, 8.808, 19.926], [10.238, 0.838, 15.083], [8.62, 3.471, 21.54], [9.802, 5.807, 16.833], [0.009, 5.24, 19.837], [0.966, 8.706, 23.568], [2.047, 5.254, 18.246], [1.367, 6.25, 15.032], [2.847, 2.953, 18.682], [4.775, 5.208, 22.024], [8.654, 8.713, 23.504], [8.617, 10.46, 21.548], [9.798, 10.323, 12.7], [5.894, 3.462, 21.728], [3.404, 1.713, 23.506], [8.623, 6.971, 21.539], [3.487, 3.749, 16.13], [0.65, 6.965, 21.739], [3.986, 4.767, 18.019], [7.481, 5.275, 19.063], [7.579, 1.514, 19.584], [3.406, 8.704, 23.495], [7.364, 6.962, 23.121], [0.069, 3.112, 17.68], [10.03, 5.217, 22.026], [2.452, 9.244, 15.365], [5.767, 5.108, 16.377], [7.359, 3.466, 23.121], [3.371, 6.942, 21.547], [7.588, 7.132, 19.632], [8.83, 8.86, 17.381], [10.03, 8.712, 22.037], [3.365, 10.465, 21.55], [3.366, 3.453, 21.541], [3.404, 5.2, 23.501], [10.031, 1.714, 22.033], [0.964, 1.715, 23.563], [0.961, 5.214, 23.559], [7.362, 10.464, 23.129], [3.618, 8.737, 18.467], [7.378, 7.197, 17.392], [0.642, 3.464, 21.742], [2.115, 10.46, 23.138], [6.215, 8.71, 23.552], [0.644, 10.462, 21.755], [6.394, 3.325, 19.436], [5.828, 7.17, 16.034], [6.209, 5.213, 23.55], [7.532, 9.165, 19.021], [8.651, 5.221, 23.491], [7.983, 4.962, 16.914], [3.633, 1.78, 17.188], [5.108, 1.71, 20.0], [9.974, 10.499, 17.706], [2.114, 6.956, 23.131], [1.189, 10.31, 16.423], [1.956, 7.954, 18.97], [4.774, 1.714, 22.03], [1.92, 1.64, 16.149], [6.212, 1.719, 23.554], [5.207, 3.092, 17.894], [0.193, 8.171, 16.756], [4.782, 8.708, 22.028], [1.08, 3.557, 19.37], [5.89, 10.463, 21.744], [2.688, 10.441, 17.84], [2.114, 3.46, 23.129], [5.896, 6.958, 21.73], [4.943, 4.94, 19.77], [7.804, 3.187, 17.828], [8.741, 8.654, 15.291], [2.504, 7.649, 14.261], [9.18, 1.763, 18.348], [7.856, 6.01, 14.988], [5.703, 9.09, 15.623], [8.784, 3.576, 15.422], [10.372, 1.946, 19.919], [4.992, 1.23, 15.72], [4.351, 6.588, 14.657], [0.36, 2.887, 15.712], [5.262, 10.43, 17.839], [8.518, 10.434, 14.425], [9.427, 7.65, 19.068], [6.935, 0.046, 13.25], [4.552, 4.55, 14.721], [9.923, 6.826, 14.94], [8.026, 4.184, 13.748], [7.544, 0.243, 16.387], [6.783, 8.863, 11.232], [4.397, 7.141, 17.467], [0.628, 1.304, 13.244]]}, "structure_after_r2SCAN": {"cell_angstrom": [10.5, 10.5, 29.0], "elements": "Si Si Si O Si O Si O O O O Si Si Si Si O O Si O Si Si O O Si O Si O O Si O O Si O Si O Si Si O Si Si Si O O O O O O O O Si O O O O Si O O O O O O O O O O O O O O O O O O Hf Hf O O O O O O O O O Hf O O O O O O O O Hf O O O Hf O Hf O O Hf O Hf Hf Hf O O O Hf O O Hf Hf O O Hf O O Hf Hf O O O Hf Hf O O Hf Hf O Hf O O O O Hf Hf O O Hf O O O O Zr Zr O O O O O O Mg O Zr O O Zr Zr Zr O O O Mg", "tags": "1011110001110111010111011010011010000100011100000101010010010000010101112111121121112221222121112212112211222222221122221121211112112121121212211111111111111111111111", "positions_angstrom": [[2.879, 6.18, 11.496], [4.583, 10.281, 6.357], [5.721, 5.536, 11.253], [6.164, 4.117, 13.629], [10.092, 9.097, 12.226], [8.445, 3.756, 10.293], [7.96, 3.932, 8.743], [3.571, 0.845, 5.599], [2.392, 4.998, 7.861], [2.278, 0.371, 12.676], [5.751, 6.545, 9.972], [7.723, 7.589, 11.546], [2.43, 1.911, 6.116], [3.435, 0.664, 11.653], [5.337, 2.481, 10.68], [2.986, 0.684, 10.072], [4.439, 0.126, 7.96], [0.606, 4.158, 12.315], [9.932, 1.533, 7.615], [9.125, 2.472, 11.062], [6.204, 10.322, 11.717], [4.33, 5.604, 12.111], [4.771, 2.489, 9.138], [5.719, 0.629, 15.988], [5.936, 3.978, 10.898], [3.667, 1.329, 8.761], [3.149, 6.373, 9.923], [2.744, 3.464, 5.688], [8.448, 7.494, 6.914], [10.442, 8.678, 10.677], [0.533, 8.736, 13.494], [3.612, 7.319, 6.644], [1.037, 3.388, 13.647], [7.721, 10.218, 6.175], [0.664, 5.128, 5.995], [2.115, 6.365, 8.692], [6.062, 6.389, 8.382], [0.219, 2.835, 11.327], [2.249, 4.91, 6.236], [8.604, 1.15, 8.469], [9.87, 1.815, 6.011], [4.169, 2.16, 11.77], [2.557, 7.531, 12.233], [8.575, 6.909, 10.348], [9.361, 3.34, 5.674], [0.924, 1.578, 5.547], [7.606, 2.42, 8.284], [9.434, 7.773, 8.192], [8.337, 8.736, 5.873], [9.945, 7.466, 9.672], [4.711, 6.505, 7.522], [4.616, 10.04, 11.823], [7.852, 10.403, 7.788], [6.36, 1.19, 10.782], [9.651, 4.77, 6.418], [9.295, 4.494, 7.99], [0.665, 6.444, 9.424], [6.132, 10.405, 5.83], [3.072, 6.178, 5.588], [8.504, 2.456, 12.594], [4.128, 8.732, 6.058], [7.008, 7.414, 7.608], [8.808, 6.131, 6.083], [6.715, 4.896, 8.372], [2.352, 7.602, 7.654], [8.836, 8.074, 12.635], [8.712, 0.802, 5.432], [1.854, 4.959, 11.689], [2.51, 1.845, 7.743], [9.028, 1.175, 10.047], [6.894, 6.286, 12.155], [9.813, 5.096, 12.512], [8.245, 2.22, 23.168], [0.258, 7.172, 18.279], [5.887, 0.581, 19.366], [4.606, 9.36, 19.566], [10.313, 1.161, 14.871], [8.214, 3.971, 21.214], [9.749, 6.263, 16.72], [-0.421, 5.668, 19.565], [0.56, 9.206, 23.242], [1.753, 5.815, 18.258], [1.264, 6.748, 14.866], [2.594, 3.501, 18.364], [4.369, 5.708, 21.698], [8.248, 9.212, 23.178], [8.212, 10.959, 21.222], [9.722, 10.636, 12.462], [5.489, 3.962, 21.402], [2.999, 2.213, 23.18], [8.218, 7.47, 21.213], [3.39, 4.388, 15.878], [0.244, 7.464, 21.413], [3.63, 5.282, 17.842], [7.136, 5.867, 18.744], [7.277, 2.009, 19.224], [3.0, 9.203, 23.168], [6.958, 7.461, 22.795], [-0.038, 3.522, 17.42], [9.625, 5.716, 21.7], [2.473, 9.353, 15.879], [5.928, 5.661, 15.896], [6.953, 3.966, 22.794], [2.966, 7.442, 21.22], [7.264, 7.702, 19.315], [8.531, 9.476, 17.054], [9.625, 9.211, 21.711], [2.959, 10.965, 21.224], [2.96, 3.952, 21.215], [2.998, 5.699, 23.174], [9.625, 2.214, 21.707], [0.558, 2.214, 23.237], [0.555, 5.714, 23.232], [6.956, 10.963, 22.802], [3.256, 9.262, 18.059], [7.319, 7.669, 16.968], [0.237, 3.964, 21.416], [1.71, 10.96, 22.812], [5.809, 9.209, 23.226], [0.238, 10.961, 21.428], [6.167, 3.885, 19.184], [5.517, 7.675, 15.944], [5.804, 5.712, 23.224], [7.092, 9.652, 18.56], [8.245, 5.72, 23.165], [7.92, 5.469, 16.643], [3.555, 2.283, 17.036], [4.774, 2.236, 19.65], [9.792, 11.004, 17.474], [1.708, 7.456, 22.805], [1.076, 10.781, 16.375], [1.64, 8.558, 18.701], [4.368, 2.213, 21.704], [1.95, 2.006, 15.858], [5.806, 2.219, 23.227], [5.043, 3.733, 17.602], [-0.103, 8.653, 16.588], [4.376, 9.207, 21.702], [0.818, 4.045, 19.156], [5.484, 10.963, 21.418], [2.428, 11.12, 17.871], [1.709, 3.96, 22.803], [5.49, 7.458, 21.404], [4.653, 5.44, 19.537], [7.649, 3.785, 17.637], [8.632, 9.318, 14.99], [2.425, 8.099, 14.17], [8.936, 2.289, 18.018], [8.22, 6.266, 14.644], [5.512, 9.596, 15.5], [8.788, 3.789, 15.244], [10.036, 2.445, 19.637], [4.868, 1.83, 15.381], [4.245, 7.039, 14.47], [0.4, 3.269, 15.481], [5.005, 11.111, 17.501], [8.461, 11.178, 14.137], [9.119, 8.29, 18.9], [6.843, 0.159, 13.14], [4.628, 4.96, 14.475], [9.845, 7.473, 14.89], [8.138, 4.468, 13.552], [7.378, 0.825, 16.108], [6.896, 8.932, 11.141], [4.185, 7.465, 17.349], [0.79, 1.464, 13.104]]}, "run_times": ["melt and quench of 2 cells with the learned potential PET-MAD, 64 runs (166 atoms): 2,265 to 5,915 s each on 4 vCPUs (AMD EPYC, Intel Xeon).", "r²SCAN relaxation, 128 runs (166 atoms): 116 to 1,186 s each on 16 vCPUs (AMD EPYC, Intel Xeon).", "HSE06 single point, 4 runs (166 atoms): 663 to 795 s each on 16 vCPUs (AMD EPYC, Intel Xeon)."]}